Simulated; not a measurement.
{"formula": "Ca2CoO4", "space_group": "P2_1/c", "property": "relaxed structure and formation energy", "method": {"name": "r²SCAN+U (U = 2.3 eV on Co)", "program": "dft", "known_error": "On oxides and halides with a U in our tests, it missed measured formation enthalpies by 0.03 eV per atom and volumes by 1% on average. Its competing phases and elements may have used any of our builds. Put on one zero, their energies agreed within 0.13 meV per atom in nine of ten, but about one magnetic run in fifty ended in another state."}, "notes": ["A learned potential took the relaxation's first steps, and DFT finished it. No distortion of lower symmetry was looked for, except any that an order of spins or orbitals brings, so the crystal may be unstable against one.", "The hull is built from a list of measured and predicted phases of these elements, in the same method. Most of those were relaxed by a learned potential and then loosely by DFT, which in a few left the potential's cell as it was.", "The energies of the metals with a U, and of O₂, F₂ and Cl₂, each have a shift that is fitted to measured formation enthalpies.", "A label such as Ca1 counts that element's sites, in the structure's order.", "The formation energy is relative to fcc Ca, Co's fitted energy and O₂'s fitted energy.", "Its gap is called direct or indirect in the zone of the magnetic cell, which is twice as large as the crystal's primitive cell and folds its bands.", "In our tests on oxides, the gap in r²SCAN with a U missed measured ones by 0.5 eV on average, and was about as often too wide as too narrow.", "r²SCAN+U can choose the wrong magnetic order, or give one to a crystal that really has none."], "caution": "Some of these results are doubtful; see the notes after them.", "structure": {"cell": {"a": 5.667, "b": 6.899, "c": 10.365, "beta": 115.63}, "sites": [["Ca", "4e", 0.0041, -0.0021, 0.2992], ["Ca", "4e", 0.2835, 0.6467, 0.564], ["Co", "4e", 0.3597, 0.2185, 0.5832], ["O", "4e", 0.1344, 0.1547, 0.1351], ["O", "4e", 0.2603, 0.5246, 0.0522], ["O", "4e", 0.2932, 0.1562, 0.9187], ["O", "4e", 0.3026, 0.7403, 0.7928]], "relaxed_in": "r²SCAN+U (U = 2.3 eV on Co)", "before_relaxation": {"source": "a guess, made by putting other elements into another crystal's structure, and relaxing or resizing it with learned potentials", "space_group": "P2_1/c", "cell": {"a": 5.661, "b": 6.882, "c": 10.455, "beta": 116.16}, "sites": [["Ca", "4e", 0.0088, 0.0026, 0.3009], ["Ca", "4e", 0.2881, 0.6444, 0.5656], ["Co", "4e", 0.3566, 0.217, 0.5828], ["O", "4e", 0.1344, 0.153, 0.1347], ["O", "4e", 0.2599, 0.527, 0.0575], ["O", "4e", 0.286, 0.1607, 0.9165], ["O", "4e", 0.3021, 0.7396, 0.7957]]}}, "values": {"formation_energy_eV_per_atom": -2.295, "energy_above_hull_meV_per_atom": 69, "band_gap_eV": 1.77, "gap_is_direct": false, "least_direct_gap_eV": 1.8, "density_g_per_cm3": 3.69, "volume_Å3_per_atom": 13.05, "magnetic_order": "antiferromagnetic", "kind_of_order_is_decided_in_this_method": true, "net_moment_μB_per_formula_unit": 0.0, "dimensions_of_bonding": 3, "is_polar": false, "nearest_neighbours_Å": {"Co–O": 1.75, "Ca–O": 2.27}, "neighbours": {"Ca1": "8 O at 2.38 to 2.86 Å", "Ca2": "7 O (6 at 2.27 to 2.59 and 1 at 2.96 Å) [1 more O at 3.35 Å]", "Co": "4 O at 1.75 to 1.81 Å [CoO₄ tetrahedron, angles 99 to 115°]", "O1 and O3": "1 Co at 1.80 to 1.81 Å and 4 Ca at 2.33 to 2.86 Å", "O2": "1 Co at 1.75 Å and 3 Ca (1 at 2.27, 1 at 2.39 and 1 at 2.58 Å)", "O4": "1 Co at 1.79 Å and 4 Ca (3 at 2.38 to 2.41 and 1 at 2.96 Å)"}, "shortest_distances_of_other_pairs_Å": {"Ca–Co": 2.98, "Ca–Ca": 3.49}, "lowest_mixture_of_other_formulas": [{"formula": "CaCo2O4", "space_group": "Pmmn", "share_of_atoms": 0.5, "formation_energy_eV_per_atom": -1.879, "structure_is_from": "the Materials Project"}, {"formula": "CaO", "space_group": "Fm-3m", "share_of_atoms": 0.286, "formation_energy_eV_per_atom": -3.293, "structure_is_from": "the Materials Project"}, {"formula": "CaO2", "space_group": "C2/c", "share_of_atoms": 0.214, "formation_energy_eV_per_atom": -2.259, "structure_is_from": "OQMD"}], "energy_above_that_mixture_meV_per_atom": 69}, "notes_on_the_results": {"notes": ["Through its 8 O, Ca1 shares faces with 4 Ca, edges with 3 Ca and 2 Co, and corners with 4 Ca and 4 Co. Through its 7 O, Ca2 shares faces with 2 Ca, edges with 4 Ca and 2 Co, and corners with 6 Ca and 3 Co. Through its 4 O, Co shares edges with 4 Ca, and corners with 7 Ca.", "Another structure of this formula, one built by analogy with a form of Ca₂MnO₄, in space group I4_1/acd, lies 19 meV per atom below the crystal. That structure has a formation energy of −2.315 eV per atom and 11.3 Å³ per atom, and is listed with 28 atoms in its primitive cell. On its own mesh of k-points, that structure's gap is 0.4 eV in r²SCAN+U (a full calculation may find another magnetic order, and a gap that differs by about 1 eV).", "The relaxed crystal is itself among the listed phases, one built by analogy with a form of Ba₂CoO₄.", "A non-collinear magnetic order, of which none was calculated, is likely to be lower.", "Occupations of the d shells' natural orbitals, out of 1 for each spin, with U = 2.3 eV on Co: Co, majority 1.00 × 2, 0.99 × 3 and minority 0.44, 0.43, 0.42, 0.34, 0.32."]}, "run_times": {"relaxation_and_ground_state": ["The learned potential PET-OMat, first guess at the structure, which DFT may not use (28 atoms): 8 s on 4 vCPUs (Intel Xeon).", "r²SCAN+U single point, 15 runs (spin-polarised): from 8 s (28 atoms, 24 k-points, light settings) to 84 s (56 atoms, 60 k-points) on 16 vCPUs, summing to 5.0 min.", "r²SCAN+U single point, 6 runs (28 atoms, 24 k-points, light settings): from 8 s to 30 s (spin-polarised) on 4 vCPUs (AMD EPYC), summing to 2.3 min.", "r²SCAN+U relaxation, 2 runs (spin-polarised): 16 s (28 atoms, 30 k-points, 5 steps) and 79 s (56 atoms, 60 k-points, 4 steps) on 16 vCPUs.", "r²SCAN+U single point with band energies, 2 runs (56 atoms, 60 k-points, spin-polarised): 46 s (bands at 16 k-points) and 1.8 min (bands at 61 k-points) on 16 vCPUs (AMD EPYC).", "Together these used 2.6 vCPU-hours."]}}